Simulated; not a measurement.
{"formula": "Ca(ClO4)2·4H2O", "space_group": "P-1", "property": "Bader charges", "method": {"name": "r²SCAN+rVV10, with Bader's analysis of the density", "program": "our DFT code", "known_error": "In our tests on over 100 crystals, our DFT code's and VASP's mean charges of an element differed by 0.01 e in the median, and by about 0.3 e at most, in perchlorates, where our DFT code's match a calculation with all the electrons."}, "notes": ["Sites are numbered by element in the order of the structure's list, and are given only where an element's atoms differ by 0.05 e or more.", "A Bader charge is not an oxidation state: in a salt it's usually smaller, and in an alloy it also counts how the atoms share the space.", "Our own script averages the atoms' charges, and gives any maximum of the density on a bond between two like atoms of a non-metal or metalloid to those atoms.", "The remaining notes are on the crystal's structure and ground state.", "The gap in r²SCAN+rVV10 is typically 20 to 30% too narrow, by our tests."], "values": {"mean_charges_e": {"Ca": 1.7, "H": 0.63, "Cl": 3.38, "O": -1.13}, "charges_of_unlike_sites_e": {"O1": -1.05, "O2": -1.05, "O3": -1.08, "O4": -1.08, "O5": -1.08, "O6": -1.09, "O7": -1.25, "O8": -1.24, "O9": -1.24, "O10": -1.26, "O11": -1.06, "O12": -1.04}, "mean_basin_volumes_Å3": {"Ca": 11.6, "H": 1.9, "Cl": 5.3, "O": 16.1}}, "structure": {"cell": {"a": 5.329, "b": 7.8, "c": 11.251, "alpha": 81.65, "beta": 90.4, "gamma": 89.54}, "sites": [["Ca", "2i", 0.0105, 0.2673, 0.2583], ["H", "2i", 0.1763, 0.5925, 0.3211], ["H", "2i", 0.1703, 0.996, 0.8827], ["H", "2i", 0.2955, 0.9403, 0.2881], ["H", "2i", 0.2956, 0.8278, 0.9486], ["H", "2i", 0.3153, 0.5875, 0.2018], ["H", "2i", 0.3153, 0.6847, 0.543], ["H", "2i", 0.4312, 0.5591, 0.6494], ["H", "2i", 0.4554, 0.0616, 0.1972], ["Cl", "2i", 0.1818, 0.1656, 0.5837], ["Cl", "2i", 0.2616, 0.3371, 0.9388], ["O", "2i", 0.069, 0.7737, 0.3909], ["O", "2i", 0.0667, 0.2243, 0.9066], ["O", "2i", 0.1852, 0.9777, 0.6051], ["O", "2i", 0.2398, 0.2245, 0.459], ["O", "2i", 0.2395, 0.3597, 0.0636], ["O", "2i", 0.2441, 0.5043, 0.8648], ["O", "2i", 0.2448, 0.886, 0.8695], ["O", "2i", 0.2618, 0.514, 0.2744], ["O", "2i", 0.2744, 0.6138, 0.6178], ["O", "2i", 0.287, 0.0453, 0.2308], ["O", "2i", 0.3645, 0.2311, 0.6594], ["O", "2i", 0.4934, 0.738, 0.0799]], "relaxed_in": "r²SCAN+rVV10", "starting_structure": "a calculated one from the Materials Project"}, "ground_state": {"method": "r²SCAN+rVV10", "program": "our DFT code", "energy_above_hull_meV_per_atom": 31, "magnetic_order": "none"}, "run_times": {"this_property": ["Our DFT code, r²SCAN+rVV10 single point with Bader charges (46 atoms, 96 k-points): 39 s on 16 vCPUs (AMD EPYC)."]}}